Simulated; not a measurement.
{"formula": "NaSnN", "space_group": "P6_3mc", "property": "effective masses", "method": {"name": "r²SCAN+rVV10 without spin–orbit coupling or phonons, as the bare bands' conductivity masses, averaged over each edge's carriers at 300 K", "program": "The DFT code and BoltzTraP2 26.3.1", "known_error": "In our tests against HSE06 with spin–orbit coupling, r²SCAN's mean masses were 8% off for the electrons of 12 semiconductors and 13% off for the holes of nine, which were mostly too light."}, "notes": ["A carrier's mass is the harmonic mean over directions.", "The distance to the next band is the least at one k-point, among the states within 0.1 eV of the edge.", "The remaining notes are on the crystal's structure and ground state.", "One of its competing phases is an azide, and r²SCAN makes azides too stable beside N₂. So an azide can seem stable though the real one would release energy by giving off N₂.", "The gap in r²SCAN+rVV10 is typically 20 to 30% too narrow, by our tests."], "values": {"electron_mass_mₑ": 0.23, "electron_masses_by_direction_mₑ": {"in the ab plane": 0.24, "along c": 0.22}, "electron_density_of_states_mass_mₑ": 0.22, "effective_density_of_conduction_states_at_300_K_per_cm3": 2.7e+18, "conduction_bottom_at": "Γ", "distance_to_the_next_conduction_band_eV": 1.33, "hole_mass_mₑ": 1.1, "hole_masses_by_direction_mₑ": {"in the ab plane": 2.6, "along c": 0.52}, "hole_density_of_states_mass_mₑ": 6.9, "effective_density_of_valence_states_at_300_K_per_cm3": 4.6e+20, "valence_top_at": "K", "distance_to_the_next_valence_band_eV": 0.28}, "structure": {"cell": {"a": 3.32, "c": 10.806}, "sites": [["Na", "2b", "1/3", "2/3", 0], ["Sn", "2a", 0, 0, 0.2443], ["N", "2b", "1/3", "2/3", 0.6456]], "relaxed_in": "r²SCAN+rVV10", "starting_structure": "a measured one from the Crystallography Open Database"}, "ground_state": {"method": "r²SCAN+rVV10", "program": "dft", "energy_above_hull_meV_per_atom": 0, "magnetic_order": "none"}, "run_times": {"this_property": ["r²SCAN+rVV10 single point with band energies, 3 runs (6 atoms, 147 k-points): from 6 s (bands at 20 k-points) to 12 s (bands at 243 k-points) on 4 vCPUs (AMD EPYC), summing to 29 s.", "r²SCAN+rVV10 single point with band energies, 3 runs (6 atoms, 147 k-points): from 6 s (bands at 276 k-points) to 7 s (bands at 320 k-points) on 16 vCPUs (AMD EPYC), summing to 19 s.", "BoltzTraP2, band interpolation and Boltzmann transport (6 atoms, 3 bands, 559 irreducible k-points): 42 s on 4 vCPUs (Intel Xeon).", "Together these used 9.8 vCPU-minutes."]}}